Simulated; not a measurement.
{"formula": "La2RuAg", "space_group": "P2/m", "property": "relaxed structure and formation energy", "method": {"name": "r²SCAN", "program": "dft", "known_error": "On alloys and other crystals with few anions or none in our tests, it missed measured formation enthalpies by 0.05 eV per atom and volumes by 1.5% on average. Its competing phases and elements may have used any of our builds. Put on one zero, their energies agreed within 0.13 meV per atom in nine of ten, but about one magnetic run in fifty ended in another state."}, "notes": ["A learned potential took the relaxation's first steps, and DFT finished it. No distortion of lower symmetry was looked for, except any that an order of spins or orbitals brings, so the crystal may be unstable against one.", "The hull is built from a list of measured and predicted phases of these elements, in the same method. Most of those were relaxed by a learned potential and then loosely by DFT, which in a few left the potential's cell as it was.", "In our tests the cohesive energies of 22 transition metals missed by 0.4 eV per atom on average, and a compound carries its elements' errors in proportion.", "The states at the Fermi level are averaged over about 0.1 eV.", "The formation energy is relative to double hcp La, hcp Ru and fcc Ag."], "structure": {"cell": {"a": 3.482, "b": 3.792, "c": 7.762, "beta": 98.31}, "sites": [["La", "2m", 0.4102, 0, 0.2214], ["Ru", "1b", 0, 0.5, 0], ["Ag", "1f", 0, 0.5, 0.5]], "relaxed_in": "r²SCAN", "before_relaxation": {"source": "a calculated one from the Alexandria database", "space_group": "P2/m", "cell": {"a": 3.502, "b": 3.725, "c": 7.836, "beta": 95.33}, "sites": [["La", "2m", 0.4436, 0, 0.2204], ["Ru", "1b", 0, 0.5, 0], ["Ag", "1f", 0, 0.5, 0.5]]}}, "values": {"formation_energy_eV_per_atom": -0.251, "energy_above_hull_meV_per_atom": 42, "cohesive_energy_eV_per_atom": 4.51, "band_gap_eV": 0.0, "states_at_fermi_level_per_eV_per_atom": 0.59, "unenhanced_sommerfeld_coefficient_mJ_per_K2_per_mol_of_atoms": 1.4, "density_g_per_cm3": 7.97, "volume_Å3_per_atom": 25.35, "magnetic_order": "none", "dimensions_of_bonding": 3, "is_polar": false, "nearest_neighbours_Å": {"La–Ru": 2.81, "La–Ag": 3.35}, "neighbours": {"La": "4 Ru (2 at 2.81 and 2 at 3.43 Å, the nearest two 85° apart), 4 Ag at 3.35 Å and 5 La (2 at 3.48, 1 at 3.58 and 2 at 3.79 Å)", "Ru": "8 La (4 at 2.81 and 4 at 3.43 Å) and 2 Ru at 3.48 Å", "Ag": "8 La at 3.35 Å and 4 Ag (2 at 3.48 and 2 at 3.79 Å)"}, "shortest_distances_of_other_pairs_Å": {"Ru–Ag": 3.88}, "lowest_mixture_of_other_formulas": [{"formula": "LaAg2", "space_group": "Imma", "share_of_atoms": 0.375, "formation_energy_eV_per_atom": -0.3, "structure_is_from": "the Materials Project"}, {"formula": "La2Ru", "space_group": "Pnma", "share_of_atoms": 0.375, "formation_energy_eV_per_atom": -0.319, "structure_is_from": "OQMD"}, {"formula": "LaRu", "space_group": "P6_3/mmc", "share_of_atoms": 0.25, "formation_energy_eV_per_atom": -0.244, "structure_is_from": "OQMD"}], "energy_above_that_mixture_meV_per_atom": 42}, "notes_on_the_results": {"notes": ["Another structure of this formula, one from the Materials Project in space group Fm-3m, lies 56 meV per atom above the crystal.", "No lower state came from starting with parallel or opposed spins."]}, "run_times": {"relaxation_and_ground_state": ["The learned potential PET-MAD, first guess at the structure, which DFT may not use (4 atoms): 13 s on 4 vCPUs (AMD EPYC).", "r²SCAN single point, 11 runs: from 5 s (4 atoms, 320 k-points, light settings) to 28 s (8 atoms, 160 k-points, spin-polarised, light settings) on 4 vCPUs (AMD EPYC), summing to 3.1 min.", "r²SCAN single point (8 atoms, 189 k-points, spin-polarised, light settings): 14 s on 16 vCPUs (AMD EPYC).", "r²SCAN relaxation (4 atoms, 360 k-points, 7 steps): 16 s on 4 vCPUs (AMD EPYC).", "r²SCAN relaxation (4 atoms, 2,016 k-points, 7 steps): 35 s on 16 vCPUs (AMD EPYC).", "r²SCAN single point with band energies (4 atoms, 432 k-points, bands at 601 k-points): 8 s on 16 vCPUs (AMD EPYC).", "Together these used 30 vCPU-minutes."]}}